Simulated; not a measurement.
{"title": "The resistivity that HfSi2's own point defects add", "method": "Plane-wave PAW DFT, at 570 eV with a Fermi–Dirac smearing of 0.1 eV. In a small cell of 72 sites, r²SCAN relaxed each defect from one or more shaken starts with no symmetry, and the lowest end was searched for lower electronic and magnetic states in each functional but LAK, which is run without spin, and only where r²SCAN finds no moment. A moment that gains under 0.01 eV is dropped. That form, and up to two within 0.2 eV of it, were then relaxed with their symmetry held in a large cell of 216 sites at the crystal's own lattice, which chose between them. The resistivity is that of a lone defect in the infinite metal, to all orders in the large cell's self-consistent potential (on 3×3×3 k-points), and is averaged over its equivalent sites and orientations. One at.% is one defect for each 100 of the crystal's atoms. For each self-interstitial (Hf and Si), one further start was the lowest form of our separate search, in which a learned potential proposed forms and DFT relaxed them. Its end was ranked in the large cell too, and is taken if it's lower by about 0.02 eV or more. PBEsol, RPBE and LAK take the same structure, scaled to their own volume of the crystal. It's the cold, dilute limit, with no phonons, clusters or Kondo effect, and with no spin–orbit coupling unless that is named.", "our tests": "In our r²SCAN tests on about ten symmetric defects in six good metals, a denser mesh or a smearing of 0.04 eV changed the resistivity by at most 2%, and a cell of half the size by at most 4% (or 5% for one very weak scatterer). On 28 impurities' places, about twice as many fresh starts of the same kinds found nothing lower by more than about 0.01 eV, but other kinds of start often did. The functionals' spread is no bound on the error.", "lab check": "This method passed its lab check on elemental metals. The main method differed from the measured residual resistivities of 67 solutes and vacancies, in 12 elemental metals, by 30% on average, where our limit for passing is 35%. The 6 vacancies were off by a factor of 1.6 on average (5 too high), and the 12 solutes in cobalt by a factor of 1.6 on average (11 too low). The worst was a magnetic solute, too low by a factor of 4.9 in r²SCAN, but within a quarter in three other functionals. The main method differed from 6 less certain values, among them Ru's only two, by a factor of 2.3 on average. We found no measurement for Rh, Ir or a compound.", "host": {"formula": "HfSi2", "structure": "C49", "space group": "Cmcm (63)", "a, b and c in r²SCAN, Å": [3.657, 14.595, 3.641]}, "defects": [{"defect": "Hf between the sites, with one or more host atoms displaced", "the added resistivity in the dilute limit, in µΩ·cm per at.%, as a mean over directions": {"r²SCAN": 74.2, "PBEsol": 69.4, "RPBE": 73.6, "LAK": 78.9}, "the methods' range, as % of their mean": 13, "that resistivity along each axis, in r²SCAN": {"a": 49.2, "b": 131.0, "c": 42.5}, "that resistivity from the small cell, in r²SCAN": {"relaxed": 74.1, "relaxed, with spin–orbit coupling": 81.3}, "the relaxed defect, in r²SCAN": {"nearest atoms' distances from it, Å (and those of their sites in the perfect crystal)": ["1 Si at 2.62 (0.90)", "1 Si at 2.73 (2.67)", "2 Si at 2.73 (2.69)", "1 Si at 2.74 (3.04)", "1 Si at 2.75 (2.70)", "2 Hf at 2.80 (2.57)", "2 Hf at 2.83 (2.60)"], "largest move of a host atom, Å": 2.0, "swelling of the crystal at a fixed number of sites, Å³, from the stress": 28.3, "Bader charge, e": 0.9, "host atoms' median Bader charges, e": {"Hf": 1.46}}, "search": {"starts": 5, "of which ended in this form": 1, "next lowest ends, in r²SCAN": [{"eV higher, in the large cell": 0.08, "nearest atoms": {"Si": 5, "Hf": 5}, "shortest distance, Å": 2.4}, {"eV higher, in the small cell": 1.52, "nearest atoms": {"Si": 5, "Hf": 4}, "shortest distance, Å": 2.43}]}, "doubts": ["Some of these results are doubtful; see the notes after them."], "notes_on_the_results": {"doubts": ["A host atom has moved 2.00 Å from its site, so the method is less reliable for it."]}}, {"defect": "Si between the sites", "the added resistivity in the dilute limit, in µΩ·cm per at.%, as a mean over directions": {"r²SCAN": 53.6, "PBEsol": 47.3, "RPBE": 52.8, "LAK": 57.1}, "the methods' range, as % of their mean": 19, "that resistivity along each axis, in r²SCAN": {"a": 30.7, "b": 107.0, "c": 22.8}, "that resistivity from the small cell, in r²SCAN": {"relaxed": 54.9, "relaxed, with spin–orbit coupling": 60.9}, "the relaxed defect, in r²SCAN": {"nearest atoms' distances from it, Å (and those of their sites in the perfect crystal)": ["2 Si at 2.30 (2.00)", "2 Si at 2.31 (2.01)", "1 Si at 2.31 (2.04)", "1 Hf at 2.82 (2.94)", "4 Hf at 2.85 (2.88)"], "largest move of a host atom, Å": 0.32, "swelling of the crystal at a fixed number of sites, Å³, from the stress": 16.5, "Bader charge, e": -0.24, "host atoms' median Bader charges, e": {"Hf": 1.46}}, "search": {"starts": 6, "of which ended in this form": 3, "next lowest ends, in r²SCAN": [{"eV higher, in the large cell": 0.0, "nearest atoms": {"Si": 3, "Hf": 4}, "shortest distance, Å": 2.31}]}, "doubts": ["Some of these results are doubtful; see the notes after them."], "notes_on_the_results": {"doubts": ["Another form lies within 0.04 eV, and may be the real one."]}}, {"defect": "a vacancy on the Hf site", "the added resistivity in the dilute limit, in µΩ·cm per at.%, as a mean over directions": {"r²SCAN": 39.8, "PBEsol": 37.6, "RPBE": 34.1, "LAK": 37.6}, "the methods' range, as % of their mean": 15, "that resistivity along each axis, in r²SCAN": {"a": 28.1, "b": 68.6, "c": 22.8}, "that resistivity from the small cell, in r²SCAN": {"relaxed": 43.8, "with the host's atoms left on their sites": 49.3, "relaxed, with spin–orbit coupling": 45.6}, "the relaxed defect, in r²SCAN": {"nearest atoms' distances from the empty site, Å (and those of their sites in the perfect crystal)": ["4 Si at 2.52 (2.69)", "2 Si at 2.68 (2.79)", "2 Si at 2.69 (2.79)", "2 Si at 2.86 (2.95)"], "largest move of a host atom, Å": 0.2, "swelling of the crystal at a fixed number of sites, Å³, from the stress": -7.3}, "search": {"starts": 1}}, {"defect": "a vacancy on the Si site 4c (number 1)", "the added resistivity in the dilute limit, in µΩ·cm per at.%, as a mean over directions": {"r²SCAN": 41.9, "PBEsol": 38.5, "RPBE": 40.3, "LAK": 41.2}, "the methods' range, as % of their mean": 8, "that resistivity along each axis, in r²SCAN": {"a": 21.2, "b": 88.6, "c": 15.9}, "that resistivity from the small cell, in r²SCAN": {"relaxed": 46.0, "with the host's atoms left on their sites": 46.6, "relaxed, with spin–orbit coupling": 50.6}, "the relaxed defect, in r²SCAN": {"nearest atoms' distances from the empty site, Å (and those of their sites in the perfect crystal)": ["4 Si at 2.55 (2.58)", "4 Hf at 2.83 (2.79)"], "largest move of a host atom, Å": 0.13, "swelling of the crystal at a fixed number of sites, Å³, from the stress": -2.9}, "search": {"starts": 1}}, {"defect": "a vacancy on the Si site 4c (number 2)", "the added resistivity in the dilute limit, in µΩ·cm per at.%, as a mean over directions": {"r²SCAN": 30.9, "PBEsol": 28.5, "RPBE": 28.4, "LAK": 30.5}, "the methods' range, as % of their mean": 8, "that resistivity along each axis, in r²SCAN": {"a": 22.3, "b": 51.8, "c": 18.6}, "that resistivity from the small cell, in r²SCAN": {"relaxed": 35.8, "with the host's atoms left on their sites": 45.2, "relaxed, with spin–orbit coupling": 38.7}, "the relaxed defect, in r²SCAN": {"nearest atoms' distances from the empty site, Å (and those of their sites in the perfect crystal)": ["2 Si at 2.06 (2.39)"], "largest move of a host atom, Å": 0.35, "swelling of the crystal at a fixed number of sites, Å³, from the stress": -4.9}, "search": {"starts": 1}, "doubts": ["Some of these results are doubtful; see the notes after them."], "notes_on_the_results": {"doubts": ["The small cell's value is 16% higher, so the large one's may not have converged."]}}, {"defect": "Hf on the Si site 4c (number 1)", "the added resistivity in the dilute limit, in µΩ·cm per at.%, as a mean over directions": {"r²SCAN": 90.0, "PBEsol": 85.8, "RPBE": 85.4, "LAK": 89.0}, "the methods' range, as % of their mean": 5, "that resistivity along each axis, in r²SCAN": {"a": 52.8, "b": 176.0, "c": 41.3}, "that resistivity from the small cell, in r²SCAN": {"relaxed": 87.7, "with the host's atoms left on their sites": 102.0, "relaxed, with spin–orbit coupling": 95.2}, "the relaxed defect, in r²SCAN": {"nearest atoms' distances from it, Å (and those of their sites in the perfect crystal)": ["4 Si at 2.68 (2.58)", "2 Hf at 2.86 (2.71)", "2 Hf at 2.95 (2.87)", "2 Si at 3.17 (3.32)"], "largest move of a host atom, Å": 0.17, "distance from the site's middle, Å": 0.11, "swelling of the crystal at a fixed number of sites, Å³, from the stress": 11.6, "Bader charge, e": 1.15, "host atoms' median Bader charges, e": {"Hf": 1.46}}, "search": {"starts": 1}}, {"defect": "Hf bound to a vacancy on the Si site 4c (number 2)", "the added resistivity in the dilute limit, in µΩ·cm per at.%, as a mean over directions": {"r²SCAN": 30.8, "PBEsol": 30.0, "RPBE": 29.6, "LAK": 31.7}, "the methods' range, as % of their mean": 7, "that resistivity along each axis, in r²SCAN": {"a": 22.5, "b": 50.6, "c": 19.2}, "that resistivity from the small cell, in r²SCAN": {"relaxed": 32.9, "with the host's atoms left on their sites": 30.2, "relaxed, with spin–orbit coupling": 35.4}, "the relaxed defect, in r²SCAN": {"nearest atoms' distances from it, Å (and those of their sites in the perfect crystal)": ["2 Si at 2.72 (2.99)", "2 Si at 2.77 (2.76)", "2 Si at 2.78 (2.74)", "4 Hf at 2.80 (2.58)"], "largest move of a host atom, Å": 0.28, "distance from the site's middle, Å": 0.82, "swelling of the crystal at a fixed number of sites, Å³, from the stress": 13.1, "Bader charge, e": 0.89, "host atoms' median Bader charges, e": {"Hf": 1.46}}, "search": {"starts": 1}}, {"defect": "Si on the Hf site", "the added resistivity in the dilute limit, in µΩ·cm per at.%, as a mean over directions": {"r²SCAN": 17.9, "PBEsol": 17.5, "RPBE": 17.6, "LAK": 18.2}, "the methods' range, as % of their mean": 4, "that resistivity along each axis, in r²SCAN": {"a": 12.1, "b": 31.2, "c": 10.5}, "that resistivity from the small cell, in r²SCAN": {"relaxed": 18.3, "with the host's atoms left on their sites": 19.6, "relaxed, with spin–orbit coupling": 19.5}, "the relaxed defect, in r²SCAN": {"nearest atoms' distances from it, Å (and those of their sites in the perfect crystal)": ["2 Si at 2.46 (2.40)", "2 Si at 2.48 (2.40)", "4 Si at 2.77 (2.90)"], "largest move of a host atom, Å": 0.14, "distance from the site's middle, Å": 0.55, "swelling of the crystal at a fixed number of sites, Å³, from the stress": 2.6, "Bader charge, e": 0.04, "host atoms' median Bader charges, e": {"Hf": 1.46}}, "search": {"starts": 1}}], "off its composition": {"about": "The host's chemical potentials are those of dilute vacancies and antisites (and of any self-interstitials that were calculated) at a low temperature. An excess is held by the commonest of them, as long as that has under 2% of its sites at 400 °C. Near that limit, or near a switch, several defects share it. In our tests the given value was then up to 45% off at that limit, and up to severalfold or more at a switch. No second phase is allowed for, so a real compound may not get that far off its composition.", "energies of formation at the exact composition, eV": {"Hf between the sites, with one or more host atoms displaced": {"r²SCAN": 6.53, "PBEsol": 6.4, "RPBE": 5.99}, "Si between the sites": {"r²SCAN": 3.62, "PBEsol": 3.59, "RPBE": 3.37}, "a vacancy on the Hf site": {"r²SCAN": 0.61, "PBEsol": 0.82, "RPBE": 0.57}, "a vacancy on the Si site 4c (number 1)": {"r²SCAN": 1.31, "PBEsol": 1.42, "RPBE": 1.2}, "a vacancy on the Si site 4c (number 2)": {"r²SCAN": 0.61, "PBEsol": 0.82, "RPBE": 0.57}, "Hf on the Si site 4c (number 1)": {"r²SCAN": 4.59, "PBEsol": 4.32, "RPBE": 4.1}, "Hf bound to a vacancy on the Si site 4c (number 2)": {"r²SCAN": 3.48, "PBEsol": 3.4, "RPBE": 3.16}, "Si on the Hf site": {"r²SCAN": 1.72, "PBEsol": 1.68, "RPBE": 1.45}}, "an excess of Hf": {"is held by": {"r²SCAN": "a vacancy on the Si site 4c (number 2)", "PBEsol": "a vacancy on the Si site 4c (number 2)", "RPBE": "a vacancy on the Si site 4c (number 2)"}, "added resistivity in the dilute limit, µΩ·cm for each at.% more Hf": {"r²SCAN": 92.7, "PBEsol": 85.5, "RPBE": 85.2}}, "an excess of Si": {"is held by": {"r²SCAN": "a vacancy on the Hf site", "PBEsol": "a vacancy on the Hf site", "RPBE": "a vacancy on the Hf site"}, "added resistivity in the dilute limit, µΩ·cm for each at.% more Si": {"r²SCAN": 59.7, "PBEsol": 56.4, "RPBE": 51.1}}}, "series": ["The resistivity of compounds for wiring that are off their composition", "The resistivity of self-interstitials in conductors for wiring", "The resistivity of vacancies in conductors for wiring", "The resistivity of antisites in conductors for wiring"], "structures, in r²SCAN": {"crystal": {"primitive vectors, Å": [[0.0, 0.0, -3.6406], [-3.6569, 0.0, 0.0], [-1.8285, 7.2977, 0.0]], "atoms, Å": ["Hf -3.6569 1.5438 -2.7304", "Hf -1.8285 5.7539 -0.9101", "Si -1.8285 3.645 -2.7304", "Si -3.6569 3.6527 -0.9101", "Si -1.8285 0.7756 -0.9101", "Si -3.6569 6.5221 -2.7304"], "supercell, in primitive vectors": [[-3, 3, 0], [3, 3, 0], [-3, 1, -2]]}, "Hf between the sites, with one or more host atoms displaced": {"place in the crystal, Å": [3.657, 5.622, 8.214], "nearest atoms, from there": ["Hf 0 0 0", "Si 0 1.995 -1.7", "Si 0 -1.936 1.927", "Si 1.935 -1.931 -0.019", "Si -1.935 -1.931 -0.019", "Si 0 2.161 1.688", "Si 0 -1.934 -1.957", "Hf 1.969 0.146 1.982", "Hf -1.969 0.146 1.982", "Hf 1.972 0.134 -2.021", "Hf -1.972 0.134 -2.021", "Hf -1.822 3.195 -0.03", "Hf 1.822 3.195 -0.03", "Si 3.64 0.926 -0.016", "Si -3.64 0.926 -0.016", "Si 0 0.91 3.681", "Si 0 0.876 -3.755", "Hf 0 -3.975 -0.02", "Si 3.68 -1.979 1.82", "Si -3.68 -1.979 1.82", "Si 1.85 -1.993 3.664", "Si -1.85 -1.993 3.664", "Si 3.683 -1.983 -1.861", "Si -3.683 -1.983 -1.861", "Si 1.849 -1.996 -3.705", "Si -1.849 -1.996 -3.705", "Si 0 4.338 -1.834"]}, "Si between the sites": {"place in the crystal, Å": [-1.828, 2.817, -0.91], "nearest atoms, from there": ["Si 0 0 0", "Si 0 0.882 -2.122", "Si 0 0.882 2.122", "Si -2.142 0.877 0", "Si 0 -2.315 0", "Si 2.142 0.877 0", "Hf 0 2.816 0", "Hf -1.814 -1.258 -1.806", "Hf 1.814 -1.258 -1.806", "Hf 1.814 -1.258 1.806", "Hf -1.814 -1.258 1.806", "Si 0 -3.702 1.868", "Si 0 -3.702 -1.868", "Si 0 -2.063 -3.639", "Si 0 -2.063 3.639", "Si -3.667 -2.042 0", "Si 3.667 -2.042 0", "Si 1.871 0.838 -3.684", "Si -1.871 0.838 -3.684", "Si 1.871 0.838 3.684", "Si -1.871 0.838 3.684", "Si -3.709 0.831 1.86", "Si -3.709 0.831 -1.86", "Si 3.709 0.831 -1.86", "Si 3.709 0.831 1.86"]}, "a vacancy on the Hf site": {"place in the crystal, Å": [-3.657, 1.544, -2.73], "nearest atoms, from there": ["Si 1.698 -0.64 -1.743", "Si 1.698 -0.64 1.743", "Si -1.698 -0.64 1.743", "Si -1.698 -0.64 -1.743", "Si 0 2.015 -1.771", "Si 0 2.015 1.771", "Si 1.78 2.014 0", "Si -1.78 2.014 0", "Si 1.798 -2.222 0", "Si -1.798 -2.222 0", "Hf 0 -3.07 1.826", "Hf 0 -3.07 -1.826", "Hf -3.657 -0.006 0", "Hf 3.657 -0.006 0", "Hf 0 0.005 -3.667", "Hf 0 0.005 3.667", "Si 1.824 2.101 -3.648", "Si -1.824 2.101 3.648", "Si -1.824 2.101 -3.648", "Si 1.824 2.101 3.648", "Si 3.66 2.105 -1.813", "Si -3.66 2.105 1.813", "Si 3.66 2.105 1.813", "Si -3.66 2.105 -1.813"]}, "a vacancy on the Si site 4c (number 1)": {"place in the crystal, Å": [-1.828, 3.645, -2.73], "nearest atoms, from there": ["Si 1.808 0.007 -1.792", "Si -1.808 0.007 -1.792", "Si -1.808 0.007 1.792", "Si 1.808 0.007 1.792", "Hf 0 2.118 -1.876", "Hf 0 2.118 1.876", "Hf -1.884 -2.113 0", "Hf 1.884 -2.113 0", "Si -1.782 2.755 0", "Si 1.782 2.755 0", "Si 0 -2.77 -1.797", "Si 0 -2.77 1.797", "Si 0 -0.01 -3.623", "Si 0 -0.01 3.623", "Si -3.639 0.003 0", "Si 3.639 0.003 0", "Si 0 -4.373 0", "Hf 1.834 -2.108 -3.655", "Hf -1.834 -2.108 -3.655", "Hf 1.834 -2.108 3.655", "Hf -1.834 -2.108 3.655", "Hf 3.672 2.117 -1.821", "Hf -3.672 2.117 1.821", "Hf 3.672 2.117 1.821", "Hf -3.672 2.117 -1.821"]}, "a vacancy on the Si site 4c (number 2)": {"place in the crystal, Å": [-1.828, 0.776, -0.91], "nearest atoms, from there": ["Si 0 -1.268 1.618", "Si 0 -1.268 -1.618", "Hf -1.843 0.759 -1.851", "Hf 1.843 0.759 -1.851", "Hf 1.843 0.759 1.851", "Hf -1.843 0.759 1.851", "Hf 1.853 -2.325 0", "Hf -1.853 -2.325 0", "Si -1.802 2.83 0", "Si 1.802 2.83 0", "Si 0 2.839 -1.813", "Si 0 2.839 1.813", "Si -3.616 -0.014 0", "Si 3.616 -0.014 0", "Si 0 -0.045 -3.629", "Si 0 -0.045 3.629", "Si 3.663 -1.551 -1.83", "Si -3.663 -1.551 -1.83", "Si -3.663 -1.551 1.83", "Si 3.663 -1.551 1.83", "Si 0 -4.412 0", "Hf 1.803 -2.302 3.615", "Hf 1.803 -2.302 -3.615", "Hf -1.803 -2.302 -3.615", "Hf -1.803 -2.302 3.615", "Hf 0 4.969 0"]}, "Hf on the Si site 4c (number 1)": {"place in the crystal, Å": [-1.828, 3.645, -2.73], "nearest atoms, from there": ["Hf 0 0.107 0", "Si 1.889 -0.001 -1.892", "Si -1.889 -0.001 -1.892", "Si -1.889 -0.001 1.892", "Si 1.889 -0.001 1.892", "Hf -1.912 -2.136 0", "Hf 1.912 -2.136 0", "Hf 0 2.184 -1.968", "Hf 0 2.184 1.968", "Si -1.76 2.747 0", "Si 1.76 2.747 0", "Si 0 -2.748 -1.79", "Si 0 -2.748 1.79", "Si 0 -0.012 -3.673", "Si 0 -0.012 3.673", "Si -3.678 0.014 0", "Si 3.678 0.014 0", "Si 0 -4.375 0", "Hf 1.843 -2.114 -3.672", "Hf -1.843 -2.114 -3.672", "Hf 1.843 -2.114 3.672", "Hf -1.843 -2.114 3.672", "Hf 3.68 2.119 -1.826", "Hf -3.68 2.119 1.826", "Hf 3.68 2.119 1.826", "Hf -3.68 2.119 -1.826"]}, "Hf bound to a vacancy on the Si site 4c (number 2)": {"place in the crystal, Å": [-1.828, 0.776, -0.91], "nearest atoms, from there": ["Hf 0 0.816 0", "Si 0 -1.289 1.723", "Si 0 -1.289 -1.723", "Hf -1.958 0.748 -1.999", "Hf 1.958 0.748 -1.999", "Hf 1.958 0.748 1.999", "Hf -1.958 0.748 1.999", "Hf 1.823 -2.282 0", "Hf -1.823 -2.282 0", "Si -1.91 2.821 0", "Si 1.91 2.821 0", "Si 0 2.823 -1.918", "Si 0 2.823 1.918", "Si -3.631 -0.026 0", "Si 3.631 -0.026 0", "Si 0 -0.019 -3.702", "Si 0 -0.019 3.702", "Si 3.662 -1.561 -1.836", "Si -3.662 -1.561 -1.836", "Si -3.662 -1.561 1.836", "Si 3.662 -1.561 1.836", "Si 0 -4.389 0", "Hf 1.817 -2.306 3.639", "Hf 1.817 -2.306 -3.639", "Hf -1.817 -2.306 -3.639", "Hf -1.817 -2.306 3.639", "Hf 0 4.888 0"]}, "Si on the Hf site": {"place in the crystal, Å": [-3.657, 1.544, -2.73], "nearest atoms, from there": ["Si 0 0.545 0", "Si 1.715 -0.746 -1.745", "Si 1.715 -0.746 1.745", "Si -1.715 -0.746 1.745", "Si -1.715 -0.746 -1.745", "Si 1.878 2.139 0", "Si -1.878 2.139 0", "Si 0 2.157 -1.88", "Si 0 2.157 1.88", "Si 1.819 -2.326 0", "Si -1.819 -2.326 0", "Hf 0 -3.106 1.834", "Hf 0 -3.106 -1.834", "Hf 0 0.008 -3.659", "Hf 0 0.008 3.659", "Hf -3.663 -0.005 0", "Hf 3.663 -0.005 0", "Si 1.837 2.104 -3.651", "Si -1.837 2.104 3.651", "Si -1.837 2.104 -3.651", "Si 1.837 2.104 3.651", "Si 3.663 2.106 -1.826", "Si -3.663 2.106 1.826", "Si 3.663 2.106 1.826", "Si -3.663 2.106 -1.826"]}}, "run_times": ["r²SCAN relaxation of the perfect crystal (6 atoms): 64 s on 8 vCPUs (AMD EPYC).", "r²SCAN relaxations from several starts, without symmetry, in the DFT code, 10 runs (71 to 73 atoms): 334 to 1,939 s each on 16 vCPUs (AMD EPYC).", "r²SCAN relaxation, in which at least one calculation stopped for want of memory, 10 runs: 210 to 830 s each on 16 vCPUs (AMD EPYC).", "r²SCAN relaxation, 9 runs (215 to 217 atoms): 20 to 34 s each on one H200.", "r²SCAN relaxation (217 atoms): 33 s on one H100.", "r²SCAN search for lower electronic states in the DFT code, 8 runs (71 to 73 atoms): 587 to 773 s each on 16 vCPUs (AMD EPYC).", "PBEsol stresses of the perfect crystal, for its volume, in the DFT code (6 atoms): 99 s on 8 vCPUs (AMD EPYC).", "PBEsol search for lower electronic states in the DFT code, 8 runs (71 to 73 atoms): 257 to 334 s each on 16 vCPUs (AMD EPYC).", "RPBE stresses of the perfect crystal, for its volume, in the DFT code (6 atoms): 98 s on 8 vCPUs (AMD EPYC).", "RPBE search for lower electronic states in the DFT code, 8 runs (71 to 73 atoms): 309 to 411 s each on 16 vCPUs (AMD EPYC).", "r²SCAN residual resistivity in the DFT code, in which at least one calculation stopped for want of memory: 799 s on 16 vCPUs (AMD EPYC).", "r²SCAN residual resistivity in the DFT code (217 atoms): 39 s on one H100.", "PBEsol residual resistivity in the DFT code, 8 runs (215 to 217 atoms): 501 to 798 s each on 16 vCPUs (AMD EPYC).", "RPBE residual resistivity in the DFT code, in which at least one calculation stopped for want of memory: 368 s on 16 vCPUs (AMD EPYC).", "RPBE residual resistivity in the DFT code (217 atoms): 26 s on one H100.", "LAK stresses of the perfect crystal, for its volume, in the DFT code (6 atoms): 75 s on 8 vCPUs (AMD EPYC).", "LAK residual resistivity in the DFT code, in which at least one calculation stopped for want of memory, 3 runs: 177 to 465 s each on 16 vCPUs (AMD EPYC).", "LAK residual resistivity in the DFT code (217 atoms): 36 s on one H100.", "r²SCAN residual resistivity in the DFT code, 21 runs (71 to 217 atoms): 117 to 919 s each on 16 vCPUs (AMD EPYC, Intel Xeon).", "r²SCAN+SOC residual resistivity in the DFT code, in which at least one calculation stopped for want of memory, 6 runs: 294 to 787 s each on 16 vCPUs (AMD EPYC).", "r²SCAN+SOC residual resistivity in the DFT code (73 atoms): 55 s on one H100.", "r²SCAN single point on the perfect supercell in the DFT code, 2 runs (72 to 216 atoms): 26 to 86 s each on 16 vCPUs (AMD EPYC).", "PBEsol single point on the perfect supercell in the DFT code (216 atoms): 59 s on 16 vCPUs (AMD EPYC).", "RPBE single point on the perfect supercell in the DFT code (216 atoms): 75 s on 16 vCPUs (AMD EPYC).", "r²SCAN stresses of the perfect crystal, for its volume, in the DFT code (6 atoms): 101 s on 8 vCPUs (AMD EPYC).", "RPBE residual resistivity in the DFT code, 7 runs (215 to 217 atoms): 554 to 939 s each on 16 vCPUs (AMD EPYC, Intel Xeon).", "LAK residual resistivity in the DFT code, 5 runs (215 to 217 atoms): 615 to 972 s each on 16 vCPUs (AMD EPYC, Intel Xeon).", "r²SCAN+SOC residual resistivity in the DFT code, 2 runs (71 to 73 atoms): 731 to 1,381 s each on 16 vCPUs (AMD EPYC).", "r²SCAN+SOC residual resistivity in the DFT code, 5 runs (71 to 72 atoms): 39 to 82 s each on one H200.", "LAK residual resistivity in the DFT code, 2 runs (216 atoms): 33 to 35 s each on one H200."]}